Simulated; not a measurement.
{"formula": "C4H12N2O13Si6", "space_group": "C2/c", "property": "Bader charges", "method": {"name": "r²SCAN+rVV10, with Bader's analysis of the density", "program": "our DFT code", "known_error": "In our tests on over 100 crystals, our DFT code's and VASP's mean charges of an element differed by 0.01 e in the median, and by about 0.3 e at most, in perchlorates, where our DFT code's match a calculation with all the electrons."}, "notes": ["Sites are numbered by element in the order of the structure's list, and are given only where an element's atoms differ by 0.05 e or more.", "A Bader charge is not an oxidation state: in a salt it's usually smaller, and in an alloy it also counts how the atoms share the space.", "Our own script averages the atoms' charges, and gives any maximum of the density on a bond between two like atoms of a non-metal or metalloid to those atoms.", "The remaining notes are on the crystal's structure and ground state.", "The gap in r²SCAN+rVV10 is typically 20 to 30% too narrow, by our tests."], "caution": "The crystal's structure or ground state is in some doubt; see the notes after the results.", "values": {"mean_charges_e": {"N": -1.15, "H": 0.22, "Si": 3.35, "C": 0.3, "O": -1.67}, "charges_of_unlike_sites_e": {"H1": 0.56, "H2": 0.1, "H3": 0.5, "H4": 0.05, "H5": 0.04, "H6": 0.09, "O1": -1.7, "O2": -1.69, "O3": -1.69, "O4": -1.57, "O5": -1.68, "O6": -1.7, "O7": -1.69}, "mean_basin_volumes_Å3": {"N": 10.8, "H": 4.6, "Si": 2.7, "C": 7.8, "O": 17.9}}, "structure": {"cell": {"a": 13.522, "b": 4.86, "c": 22.15, "beta": 90.47}, "sites": [["N", "8f", 0.1574, 0.1639, 0.0264], ["H", "8f", 0.116, -0.0167, 0.0425], ["H", "8f", 0.1111, 0.104, 0.9371], ["H", "8f", 0.1171, 0.3459, 0.0308], ["H", "8f", 0.2172, 0.4825, 0.4341], ["H", "8f", 0.2135, 0.0988, 0.4609], ["H", "8f", 0.2285, 0.2454, 0.1094], ["Si", "8f", 0.0331, 0.1304, 0.3196], ["Si", "8f", 0.0638, 0.3616, 0.6269], ["Si", "8f", 0.2467, 0.2799, 0.2901], ["C", "8f", 0.1804, 0.1057, 0.9624], ["C", "8f", 0.251, 0.314, 0.9363], ["O", "4e", 0, 0.1634, 0.25], ["O", "8f", 0.0255, 0.1855, 0.8416], ["O", "8f", 0.0363, 0.314, 0.1374], ["O", "8f", 0.0816, 0.3018, 0.5579], ["O", "8f", 0.1469, 0.2268, 0.3278], ["O", "8f", 0.1621, 0.301, 0.6678], ["O", "8f", 0.246, 0.1019, 0.2282]], "relaxed_in": "r²SCAN+rVV10", "starting_structure": "a measured one from the Crystallography Open Database"}, "ground_state": {"method": "r²SCAN+rVV10", "program": "our DFT code", "energy_above_hull_meV_per_atom": 57, "magnetic_order": "none"}, "notes_on_the_results": {"notes": ["The remaining notes are on the crystal's structure and ground state.", "The crystal's relaxation moved far from the starting structure."]}, "run_times": {"this_property": ["Our DFT code, r²SCAN+rVV10 single point with Bader charges (74 atoms, 54 k-points): 40 s on 16 vCPUs (AMD EPYC)."]}}